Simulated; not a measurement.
{"formula": "CaSnTeO6", "space_group": "P-31c", "property": "surface energy and band edges", "of": {"face": "(1 0 -1 2)", "termination": "2 O, with O at 0.16 Å beneath it as cut"}, "method": {"name": "r²SCAN on a slab, with HSE06 for the band edges that are marked so", "program": "dft", "known_error": "In our tests on ten faces, ionisation energies were on average 0.4 eV off in HSE06 and 0.8 in r²SCAN, and up to 1.1 and 1.7 too low (MgO), and seven faces' affinities 0.3 and 0.4 eV off on average, and up to 0.9 and 1.2; the surface energy is untested."}, "notes": ["The band edges are the crystal's own, and leave out the face's states in the gap.", "The cut breaks 5.6 Ca–O (2.40 Å), 2.8 Sn–O (2.07 Å) and 2.8 Te–O (1.93 Å) bonds per nm², for the two new faces together.", "The slab is bare and stoichiometric. A learned potential (PET-OMat) chose its cut and starting positions, from which r²SCAN relaxed it, with its middle held. A reconstruction may have been missed.", "The values leave out spin–orbit coupling.", "The remaining notes are on the crystal's structure and ground state.", "The gap in r²SCAN is typically 20 to 30% too narrow, by our tests."], "values": {"surface_energy_J_per_m2": 1.08, "ionisation_energy_eV": 7.94, "electron_affinity_eV": 4.46, "ionisation_energy_hse06_eV": 8.79, "electron_affinity_hse06_eV": 4.18, "gap_at_face_eV": 1.95, "filled_surface_states_above_valence_top_eV": 1.23, "empty_surface_states_below_conduction_bottom_eV": 0.3, "tensile_surface_stress_averaged_over_directions_N_per_m": 0.9, "outer_atoms_move_out_from_slab_middle_A": {"O": -0.04}}, "structure": {"cell": {"a": 5.285, "c": 9.99}, "sites": [["Ca", "2b", 0, 0, 0], ["Sn", "2c", "1/3", "2/3", 0.25], ["Te", "2d", "2/3", "1/3", 0.25], ["O", "12i", 0.0191, 0.3767, 0.6413]], "relaxed_in": "r²SCAN", "starting_structure": "a calculated one from the Alexandria database", "slab": {"atoms": 108, "thickness_A": 20.2, "surface_cell": {"a": 5.29, "b": 13.55, "gamma": 90.0}}}, "ground_state": {"method": "r²SCAN", "program": "dft", "energy_above_hull_meV_per_atom": 0, "magnetic_order": "none"}, "run_times": {"this_property": ["The learned potential PET-OMat, first guess at the structure, which DFT may not use (18 atoms): 12 s on 4 vCPUs (AMD EPYC).", "The learned potential PET-OMat, screening and relaxations of candidate slabs, 4 runs (at most 128 atoms): from 1.8 min (1 face) to 8.4 min (13 faces) on 16 vCPUs, summing to 15 min.", "r²SCAN relaxation in a fixed cell, 6 runs (cell with vacuum): from 22 s (54 atoms, 8 k-points, 7 steps) to 2.6 min (108 atoms, 8 k-points, 5 steps) on 16 vCPUs, summing to 6.7 min.", "r²SCAN single point, 15 runs: from 7 s (36 atoms, 36 k-points) to 18 min (108 atoms, 44 k-points, cell with vacuum) on 16 vCPUs, summing to 39 min.", "r²SCAN single point, 3 runs (18 atoms): from 21 s (64 k-points) to 44 s (144 k-points) on 4 vCPUs (Intel Xeon), summing to 95 s.", "r²SCAN single point with band energies, 3 runs (bands at 22 k-points, cell with vacuum): from 66 s (90 atoms, 18 k-points) to 3.0 min (108 atoms, 8 k-points) on 16 vCPUs, summing to 5.8 min.", "r²SCAN single point with band energies, 2 runs (18 atoms, bands at 1 k-point): 9 s (32 k-points) and 9 s (48 k-points) on 4 vCPUs (Intel Xeon).", "HSE06 single point with band energies (18 atoms, 32 k-points, bands at 1 k-point): 27 s on 16 vCPUs (AMD EPYC).", "HSE06 single point, 3 runs (cell with vacuum): from 2.0 min (72 atoms, 3 k-points) to 4.3 min (72 atoms, 6 k-points) on 16 vCPUs (Intel Xeon), summing to 10 min.", "Together these used 21 vCPU-hours.", "These runs were for 5 cuts of its faces together."]}}